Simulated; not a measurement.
{"series": "Crystals of Al and Ir", "what_changes": "the composition, and with it the structure", "about": "These values are gathered from the members' own records, and the series may have further members that aren't given here. A pair of members is compared in the methods that have both. The methods disagree on it if two put it in opposite orders, each by more than any stated margin, and it's otherwise too close to tell if one is within that margin. Signs are counted likewise. A percentage is null where the mean size is within the margin. Agreement between methods doesn't show that they're right.", "quantities": [{"quantity": "the static energy of formation from the elements, in eV an atom", "methods_and_checks": ["Plane-wave PAW DFT, with no Hubbard U or spin–orbit coupling. rev-vdW-DF2 made the structures, and the other functionals are single points on those. Each energy had a search for lower electronic states, and is extrapolated to no smearing. optB88-vdW is close kin to rev-vdW-DF2, so their agreement shows little, and RPBE has no dispersion, which leaves layered and molecular crystals strained or unbound. Against 26 measured enthalpies of formation of silicides and aluminides, the mean absolute error was 0.032 eV an atom (5.9% of the mean size) in rev-vdW-DF2, 0.046 (8.6%) in r²SCAN+rVV10, 0.049 (9.1%) in optB88-vdW and 0.026 (4.8%) in RPBE. In rev-vdW-DF2, 226 differences between them of over 0.1 eV an atom (0.29 on average) were 15% off, and 100% had the right sign. So rev-vdW-DF2 met our pass mark (0.07 eV an atom and 15%, with differences under 50% off and 85% right in sign). Other solids weren't checked."], "members": [{"member": "Ir2Al9 in P2_1/c (14)", "rev-vdW-DF2": -0.521, "r²SCAN+rVV10": -0.532, "optB88-vdW": -0.556, "RPBE": -0.511}, {"member": "IrAl3 in P6_3/mmc (194)", "rev-vdW-DF2": -0.651, "r²SCAN+rVV10": -0.722, "optB88-vdW": -0.685, "RPBE": -0.65}, {"member": "IrAl in Pm-3m (221)", "rev-vdW-DF2": -0.927, "r²SCAN+rVV10": -1.019, "optB88-vdW": -0.95, "RPBE": -0.92}], "agreement": {"margin": 0.01, "all methods": {"on_each_member's_sign": {"agree": 3, "disagree": 0}, "on_each_pair's_order": {"agree": 3, "disagree": 0}}, "r²SCAN+rVV10 against rev-vdW-DF2": {"on_each_member's_sign": {"agree": 3, "disagree": 0}, "on_each_pair's_order": {"agree": 3, "disagree": 0}, "mean_difference": -0.058, "mean_absolute_difference_as_percent_of_the_mean_size": 8.3, "mean_absolute_difference_in_changes_between_members_as_percent_of_their_mean_size": 20.0}, "optB88-vdW against rev-vdW-DF2": {"on_each_member's_sign": {"agree": 3, "disagree": 0}, "on_each_pair's_order": {"agree": 3, "disagree": 0}, "mean_difference": -0.0307, "mean_absolute_difference_as_percent_of_the_mean_size": 4.4, "mean_absolute_difference_in_changes_between_members_as_percent_of_their_mean_size": 3.0}, "RPBE against rev-vdW-DF2": {"on_each_member's_sign": {"agree": 3, "disagree": 0}, "on_each_pair's_order": {"agree": 3, "disagree": 0}, "mean_difference": 0.006, "mean_absolute_difference_as_percent_of_the_mean_size": 0.9, "mean_absolute_difference_in_changes_between_members_as_percent_of_their_mean_size": 2.2}}}]}